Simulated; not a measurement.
{"formula": "Tl2TeO3", "space_group": "P2_1/c", "property": "point defect", "of": {"defect": "interstitial O"}, "method": {"name": "HSE06 supercell at one k-point, with the atoms held where r²SCAN+rVV10 left them after a search in PBEsol, and corrected for its size", "program": "VASP 6.6.1, with our DFT code for the band gap and the permittivities, and pydefect 0.10.1 for the correction", "known_error": "This sort of defect wasn't checked systematically, but donors' levels deeper than 0.1 eV were 0.3 eV from measured ones on average, and anion vacancies' 0.5 eV; it binds localised holes less deeply than our study in r²SCAN, by up to 2 eV in the widest gaps."}, "notes": ["Charges from +2 to −2 were calculated, in a supercell of 48 atoms whose images lie 9.6 Å apart. There, at one mean-value k-point, away from Γ, VASP relaxed 17 defect structures with PBEsol, and then, with r²SCAN+rVV10, the best at each charge that the defect held. A relaxation stops, often at its first step in the second functional, once it is predicted to gain under 4 meV more in the first or 8 meV in the second, and that gain is counted. One that runs out of steps may have up to 50 meV left. The size correction (after Kumagai and Oba) uses a static permittivity of 17 to 20 by axis.", "Each charge's spin was chosen at a k-point that splits degenerate levels, and in PBEsol unless another came close there, so a higher one may be the true one. Only its likeliest places were calculated, so a lower one may have been missed. Only the nearest neighbours are listed, so longer bonds may be left out.", "The remaining notes are on the crystal's structure and ground state.", "The gap in r²SCAN+rVV10 is typically 20 to 30% too narrow, by our tests."], "caution": "Some of these results are doubtful; see the notes after them.", "values": {"host_band_gap_eV": 3.1, "stable_charges": null, "transition_levels": [{"charges": "+2/0", "above_valence_band_eV": null, "below_conduction_band_eV": null}, {"charges": "0/-1", "above_valence_band_eV": 1.46, "below_conduction_band_eV": 1.63}, {"charges": "-1/-2", "above_valence_band_eV": 1.6, "below_conduction_band_eV": 1.5}]}, "structure": {"cell": {"a": 8.877, "b": 4.824, "c": 11.693, "beta": 109.48}, "sites": [["Tl", "4e", 0.0044, 0.2348, 0.3854], ["Tl", "4e", 0.3079, 0.2305, 0.1884], ["Te", "4e", 0.3339, 0.7494, 0.4291], ["O", "4e", 0.1142, 0.7006, 0.3424], ["O", "4e", 0.3312, 0.1384, 0.4265], ["O", "4e", 0.4078, 0.6956, 0.2976]], "relaxed_in": "r²SCAN+rVV10", "starting_structure": "a calculated one from the Materials Cloud three-dimensional crystals database, as copied in the data set Massive Atomic Diversity"}, "ground_state": {"method": "r²SCAN+rVV10", "program": "our DFT code", "energy_above_hull_meV_per_atom": 0, "magnetic_order": "none"}, "notes_on_the_results": {"notes": ["VASP then ran HSE06 on five of the defect's structures and on the perfect cell, with the atoms held. Those are the states that were stable in r²SCAN or might become so, and the hybrid hasn't tested any other charge. The valence-band top is the perfect cell's highest level, moved by r²SCAN's step from its k-point to the true top, and the gap of 3.1 eV is HSE06's by our DFT code. These values leave out spin–orbit coupling, which narrows the ground state's gap by 0.10 eV.", "As the Fermi level rises through the gap, the defect's charge seems to go from +2 to 0, then −1, then −2. (+2/0) isn't settled: at a charge of +1, its electron might trap itself in so polar a crystal, and no distortion that would trap it was calculated. Whatever that state's energy, the charges +2 and 0 cross 0.90 eV above the valence-band top and 2.19 eV below the conduction-band bottom. The charge of 0 may not be stable at all, since the state at a charge of +1 may lie lower. (0/−1) lies 1.46 eV above the valence-band top and 1.63 eV below the conduction-band bottom. (−1/−2) lies 1.60 eV above the valence-band top and 1.50 eV below the conduction-band bottom.", "Counting from the valence-band top, the study from r²SCAN+rVV10's energies, in the same gap, has (+2/0) unsettled at 0.78 eV; (0/−1) unsettled at 1.04 eV; (−1/−2) at 1.72 eV. That study's energy at a charge of −1 isn't plain r²SCAN's, whose self-interaction tends to spread a carrier. The trapped hole's energy is taken from its orbital, as calculated in the same structure without that carrier.", "At a charge of −2, it has 1 Te at 1.97 Å. At a charge of −1, with one unpaired electron and 85% of the atoms' spin on two O and one Te, it has 1 Te at 1.91 Å. At a charge of 0, it has 1 Tl at 2.07 Å and 1 Te at 2.24 Å. At a charge of +2, it has 2 Tl at 2.12 to 2.15 Å.", "At a charge of −2, HSE06 leaves a force of 0.9 eV/Å, net of any in the perfect cell, on an atom, so that state might gain up to some tenths of an eV by relaxing. With self-interaction taken out, the study in r²SCAN traps a hole 1.72 eV from the valence-band top, at a charge of −1. Methods can differ by half an eV or more on such a carrier, even on one structure.", "At a charge of +2 at least one starting structure didn't settle, or rearranged the whole cell, and is left out.", "The charge −1 is stable by only 0.07 eV, which is within this method's error, so it may not be stable at all. In such a compound of Tl, HSE06's gap may be too wide as well as too narrow, and the levels' depths err with it."]}, "run_times": {"this_property": ["Our DFT code, r²SCAN single point (24 atoms, 18 k-points): 15 s on 4 vCPUs (AMD EPYC).", "Our DFT code, r²SCAN single point (24 atoms, 96 k-points): 14 s on 16 vCPUs (AMD EPYC).", "Our DFT code, r²SCAN single point with band energies, 4 runs (24 atoms, 18 k-points): from 8 s (bands at 15 k-points) to 21 s (bands at 74 k-points) on 16 vCPUs (AMD EPYC), summing to 54 s.", "Our DFT code, HSE06 single point with band energies (24 atoms, 18 k-points, bands at 2 k-points): 3.0 min on 16 vCPUs (AMD EPYC).", "Our DFT code, r²SCAN single point with band energies (24 atoms, 50 k-points, bands at 4 k-points): 27 s on 4 vCPUs (Intel Xeon Platinum 8175M).", "Our DFT code, r²SCAN DFPT Γ-point phonons, permittivity and Born charges with their ground state (24 atoms, 36 k-points, further k-points of its own for the field's response): 2.1 min on 16 vCPUs (Intel Xeon 6975P-C).", "pydefect, finite-size charge corrections, 25 runs: 2 to 4 s each on 4 vCPUs, summing to 69 s.", "Its runs, timed or not, include those on the perfect crystal, and the semilocal search for the defect's structures."]}}